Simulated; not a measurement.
{"formula": "Ca2OsH6", "space_group": "Fm-3m", "property": "Mössbauer parameters", "of": {"nucleus": "189Os"}, "method": {"name": "r²SCAN", "program": "dft", "known_error": "In our tests its isomer shifts missed 5 measured ones by 0.18 mm/s on average, of a range of 5.3."}, "notes": ["The parameters are for atoms at rest. They are calculated with harder PAW data than usual. Velocities are for the γ ray of 36.2 keV.", "The isomer shift is against a source of ¹⁸⁹Ir, from the density at the nucleus by a straight line that is fitted to the measured shifts of 5 sites. So few sites, none of them in an alloy, make the known error itself unsure, and three of them are complex ions, which we calculated in salts of our own choice.", "The values leave out spin–orbit coupling.", "The remaining notes are on the crystal's structure and ground state.", "The gap in r²SCAN is typically 20 to 30% too narrow, by our tests.", "With spin–orbit coupling a gap in r²SCAN is usually too narrow, so it needn't be nearer the real one than the gap without."], "structure": {"cell": {"a": 7.212}, "sites": [["Ca", "8c", 0.25, 0.25, 0.25], ["Os", "4a", 0, 0, 0], ["H", "24e", 0.2375, 0, 0]], "relaxed_in": "r²SCAN", "starting_structure": "a calculated one from the Materials Project"}, "values": {"sites": {"Os": {"isomer_shift_mm_per_s": 0.17, "quadrupole_coupling_mm_per_s": 0}}}, "ground_state": {"method": "r²SCAN", "program": "dft", "energy_above_hull_meV_per_atom": 0, "magnetic_order": "none"}, "notes_on_the_results": {"notes": ["By Löwdin's projections, Os's d orbitals hold 7.35 electrons. These counts move charge from anions to cations, so they compare only between sites with like neighbours, and to about 0.03 electron."]}, "run_times": {"this_property": ["r²SCAN single point with electric field gradients (9 atoms, 432 k-points, 800 eV cutoff): 5 s on 4 vCPUs (Intel Xeon).", "r²SCAN single point (9 atoms, 432 k-points): 4 s on 4 vCPUs (Intel Xeon).", "Together these used 36 vCPU-seconds."]}}